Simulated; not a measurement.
{"formula": "Sr5O4", "space_group": "I4/m", "property": "orbital make-up of the electronic states", "method": {"name": "r²SCAN, with Löwdin's projections of the states", "program": "our DFT code", "known_error": "In our tests on 61 crystals, our DFT code and VASP agreed within 0.05 eV on a centre and 1 point on a share nine times in ten, but another choice of orbitals often changes a share by 10 to 60% of itself, and typically moves a centre by 0.1 eV, or by 0.3 for an early metal's d and 0.7 for a metal's p."}, "notes": ["Our DFT code projects the states on free atoms' orbitals, made orthogonal by Löwdin's method, and our own script averages over energy, so counts and shares are approximate.", "A shell's centre is the mean energy of the middle 80% of its filled states, over all its element's atoms, and its marks are the means around their 10% and 90% points. Its count includes its share of the bonds, so a formally empty shell has one too.", "What a shell has below the lowest energy that is counted, as in the 2s bands of N, O and F, is left out, so its count can be short.", "Energies are from the valence-band top, and states are counted down to −12 eV. A shell may have gaps between its marks, so its centre is a mean and needn't be a level. Weight in a distant band can pull a mark far out, and the centre too.", "The shares of the highest filled and the lowest empty state are means over any states that are degenerate with them. Those within 0.3 eV can differ, since a flatter band nearby can outweigh that state.", "The empty d shell of Sr is projected on for the shares, and not for the counts.", "The d shell of Sr is wide enough to take in part of the neighbours' states, so its weight in the filled states can be too high."], "caution": "Some of these results are doubtful; see the notes after them.", "values": {"filled_shells": {"O 2p": {"electrons_per_atom": 5.4, "centre_eV": -4.56, "lower_mark_eV": -5.2, "upper_mark_eV": -4.2}}, "shares_within_0.3_eV_of_the_valence_band_top_percent": {"Sr 4d": 55, "O 2p": 6, "the rest": 38}, "shares_within_0.3_eV_of_the_conduction_band_bottom_percent": {"Sr 4d": 98, "O 2p": 1, "the rest": 1}, "shares_of_the_highest_filled_state_percent": {"Sr 4d": 52, "O 2p": 8, "the rest": 40}, "shares_of_the_lowest_empty_state_percent": {"Sr 4d": 100}}, "structure": {"cell": {"a": 8.327, "c": 5.234}, "sites": [["Sr", "2a", 0, 0, 0], ["Sr", "8h", 0.1888, 0.3902, 0], ["O", "8h", 0.1012, 0.6986, 0]], "relaxed_in": "r²SCAN", "starting_structure": "a calculated one from the Alexandria database"}, "ground_state": {"method": "r²SCAN", "program": "our DFT code", "energy_above_hull_meV_per_atom": 94, "magnetic_order": "none"}, "notes_on_the_results": {"notes": ["The rest of the states lies in shells that aren't named, such as most elements' outer s, or in no orbital, as between the atoms. At the highest filled state it is so large that the named shells are a poor description. Most metals' empty p shells aren't projected on, so their neighbours' counts and shares take in part of that weight.", "The remaining notes are on the crystal's structure and ground state.", "In r²SCAN, a gap as narrow as this crystal's is often half the real one, or less."]}, "run_times": {"this_property": ["Our DFT code, r²SCAN single point with density of states, 2 runs (9 atoms, 8×8×8 k-mesh, 13×13×13 k-mesh for the density of states): 18 to 21 s each on 16 vCPUs (AMD EPYC).", "Of these, the runs added for the analysis of the shells (methods run: r²SCAN) used 5.6 vCPU-minutes.", "Of these, the runs added for the analysis of the band edges (methods run: r²SCAN) used 4.8 vCPU-minutes.", "A calculation may also rest on runs that weren't added for it."]}}